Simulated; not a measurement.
{"formula": "I4Cl", "space_group": "P1", "property": "electric field gradients and quadrupole couplings", "method": {"name": "r²SCAN+rVV10", "program": "dft", "known_error": "In our tests on 74 crystals, 83 quadrupole couplings of various elements lay typically 10% from the measured ones, and within 25% four times in five, though small ones can be far off."}, "notes": ["The gradients are for atoms at rest. Vzz is the tensor's principal value of largest size. A coupling is the size of eQVzz/h, for the isotope's tabulated quadrupole moment Q (Stone, IAEA, INDC(NDS)-0833, 2021). A site's number counts its element's sites in the structure's order.", "Spin–orbit coupling is left out, which can move the gradients at and beside I. In our tests it moved some heavy elements' by next to nothing, and Bi's in Bi₂Se₃ by over half.", "The remaining notes are on the crystal's structure and ground state.", "With spin–orbit coupling a gap in r²SCAN+rVV10 is usually too narrow, so it needn't be nearer the real one than the gap without."], "caution": "Some of these results are doubtful; see the notes after them.", "values": {"sites": {"I1": {"Vzz_1e21_V_per_m2": 126, "asymmetry": 0.76, "isotope": "127I", "quadrupole_coupling_size_MHz": 2094, "highest_NQR_line_MHz": 576}, "I2": {"Vzz_1e21_V_per_m2": -74.7, "asymmetry": 0.65, "isotope": "127I", "quadrupole_coupling_size_MHz": 1243, "highest_NQR_line_MHz": 349}, "I3": {"Vzz_1e21_V_per_m2": 149, "asymmetry": 0.1, "isotope": "127I", "quadrupole_coupling_size_MHz": 2479, "highest_NQR_line_MHz": 742}, "I4": {"Vzz_1e21_V_per_m2": -72.6, "asymmetry": 0.96, "isotope": "127I", "quadrupole_coupling_size_MHz": 1207, "highest_NQR_line_MHz": 322}, "I5": {"Vzz_1e21_V_per_m2": -74.1, "asymmetry": 0.86, "isotope": "127I", "quadrupole_coupling_size_MHz": 1233, "highest_NQR_line_MHz": 334}, "I6": {"Vzz_1e21_V_per_m2": 116, "asymmetry": 0.36, "isotope": "127I", "quadrupole_coupling_size_MHz": 1935, "highest_NQR_line_MHz": 566}, "I7": {"Vzz_1e21_V_per_m2": 139, "asymmetry": 0.06, "isotope": "127I", "quadrupole_coupling_size_MHz": 2307, "highest_NQR_line_MHz": 692}, "I8": {"Vzz_1e21_V_per_m2": 168, "asymmetry": 0.05, "isotope": "127I", "quadrupole_coupling_size_MHz": 2794, "highest_NQR_line_MHz": 838}, "Cl1": {"Vzz_1e21_V_per_m2": 29.4, "asymmetry": 0.06, "Vzz_axis": "towards a neighbouring I", "isotope": "35Cl", "quadrupole_coupling_size_MHz": 58.1, "highest_NQR_line_MHz": 29.0}, "Cl2": {"Vzz_1e21_V_per_m2": 33.7, "asymmetry": 0.04, "Vzz_axis": "towards a neighbouring I", "isotope": "35Cl", "quadrupole_coupling_size_MHz": 66.6, "highest_NQR_line_MHz": 33.3}}}, "structure": {"cell": {"a": 4.463, "b": 7.415, "c": 13.484, "alpha": 66.09, "beta": 84.81, "gamma": 87.69}, "sites": [["I", "1a", 0, 0, 0], ["I", "1a", 0.2746, 0.4025, -0.0913], ["I", "1a", 0.0467, 0.5709, 0.6998], ["I", "1a", -0.1777, 0.7826, 0.4804], ["I", "1a", 0.2992, 0.2704, 0.3034], ["I", "1a", 0.6091, 0.5126, 0.3962], ["I", "1a", 0.6639, 0.1257, 0.1645], ["I", "1a", 0.575, 1.159, 0.6251], ["Cl", "1a", -0.2381, 0.6716, 0.0784], ["Cl", "1a", 0.5344, -0.0962, 0.8069]], "relaxed_in": "r²SCAN+rVV10", "starting_structure": "a calculated one from the Alexandria database"}, "ground_state": {"method": "r²SCAN+rVV10", "program": "dft", "energy_above_hull_meV_per_atom": 40, "magnetic_order": "none"}, "notes_on_the_results": {"notes": ["By Löwdin's projections, Cl1's p orbital along the axis of Vzz holds 1.45 electrons, and the two across it 1.97 each on average; Cl2's p orbital along the axis of Vzz holds 1.39 electrons, and the two across it 1.97 each on average. These counts move charge from anions to cations, so they compare only between sites with like neighbours, and to about 0.03 electron. In our tests such counts followed large changes of a gradient, but not always those of about 10%.", "Where the asymmetry is near 1, Vzz's sign and axis say little.", "The remaining notes are on the crystal's structure and ground state.", "The crystal's relaxation moved far from the starting structure.", "At its size, the gap in r²SCAN+rVV10 is typically 20 to 40% too narrow, by our tests, and can be under half the real one."]}, "run_times": {"this_property": ["r²SCAN+rVV10 single point with electric field gradients (10 atoms, 120 k-points): 28 s on 16 vCPUs (Intel Xeon).", "r²SCAN+rVV10 single point (10 atoms, 120 k-points): 51 s on 16 vCPUs (Intel Xeon).", "Together these used 21 vCPU-minutes."]}}